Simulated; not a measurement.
{"formula": "Cu2CdSiTe4", "space_group": "I-42m", "property": "Bader charges", "method": {"name": "r²SCAN+rVV10, with Bader's analysis of the density", "program": "our DFT code", "known_error": "In our tests on over 100 crystals, our DFT code's and VASP's mean charges of an element differed by 0.01 e in the median, and by about 0.3 e at most, in perchlorates, where our DFT code's match a calculation with all the electrons."}, "notes": ["A Bader charge is not an oxidation state: in a salt it's usually smaller, and in an alloy it also counts how the atoms share the space.", "Our own script averages the atoms' charges, and gives any maximum of the density on a bond between two like atoms of a non-metal or metalloid to those atoms.", "The values leave out spin–orbit coupling.", "The remaining notes are on the crystal's structure and ground state.", "r²SCAN+rVV10 puts Cu's and Ag's filled d levels too high, so such a compound's gap is typically 0.6 to 1.1 eV too narrow, and can close.", "With spin–orbit coupling a gap in r²SCAN+rVV10 is usually too narrow, so it needn't be nearer the real one than the gap without."], "values": {"mean_charges_e": {"Cu": 0.21, "Cd": 0.58, "Si": 0.8, "Te": -0.45}, "mean_basin_volumes_Å3": {"Cu": 16.9, "Cd": 23.8, "Si": 17.3, "Te": 36.4}}, "structure": {"cell": {"a": 6.117, "c": 11.784}, "sites": [["Cu", "4d", 0, 0.5, 0.25], ["Cd", "2a", 0, 0, 0], ["Si", "2b", 0, 0, 0.5], ["Te", "8i", 0.2299, 0.2299, 0.3651]], "relaxed_in": "r²SCAN+rVV10", "starting_structure": "a calculated one from the Materials Project"}, "ground_state": {"method": "r²SCAN+rVV10", "program": "our DFT code", "energy_above_hull_meV_per_atom": 6, "magnetic_order": "none"}, "run_times": {"this_property": ["Our DFT code, r²SCAN+rVV10 single point with Bader charges (8 atoms, 200 k-points): 27 s on 4 vCPUs (AMD EPYC)."]}}